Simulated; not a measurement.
{"formula": "Li2Fe3SbO8", "space_group": "P6_3mc", "property": "Mössbauer parameters", "of": {"nucleus": "121Sb"}, "method": {"name": "r²SCAN", "program": "dft", "known_error": "In our tests its isomer shifts missed 16 measured ones by 0.5 mm/s on average, and its quadrupole couplings missed 83 measured ones of various elements, three of them Sb's, by 10% in the median."}, "notes": ["The parameters are for atoms at rest. Velocities are for the γ ray of 37.13 keV. They are calculated without the U, on the structure and in the magnetic order that r²SCAN+U gave. The coupling is eQVzz, for the ground level's tabulated quadrupole moment Q of −543 mb (Stone, IAEA, INDC(NDS)-0833, 2021).", "The hyperfine field rests on the calculated magnetic order, leaves out its orbital and dipolar parts, and isn't given as a value. At Sb in Pd₂MnSb it was 15% too large (Phys. Rev. C 13, OSTI 7362589).", "The isomer shift is against InSb, from the density at the nucleus by a straight line that is fitted to the measured shifts of 16 sites. In our tests that line put InSb itself at +0.47 mm/s, and not at zero. How well it ranks similar crystals hasn't been tested.", "Spin–orbit coupling is left out, which can move the gradients at and beside Sb. In our tests it moved some heavy elements' by next to nothing, and Bi's in Bi₂Se₃ by over half.", "The gradients are those of the magnetic state, whose order, uneven filling of the orbitals or slight distortion can give a site a gradient or an asymmetry that the structure's symmetry forbids.", "The remaining notes are on the crystal's structure and ground state.", "In our tests on oxides, the gap in r²SCAN with a U missed measured ones by 0.5 eV on average, and was about as often too wide as too narrow.", "r²SCAN+U can choose the wrong magnetic order, or give one to a crystal that really has none."], "caution": "The crystal's structure or ground state is in some doubt; see the notes after the results.", "values": {"sites": {"Sb": {"isomer_shift_mm_per_s": 7.47, "quadrupole_coupling_mm_per_s": 0.56, "Vzz_1e21_V_per_m2": -1.28, "asymmetry": 0.57, "Vzz_axis": "at 54° to its shortest bond (to O)", "contact_hyperfine_field_T": null}}}, "structure": {"cell": {"a": 5.939, "c": 9.628}, "sites": [["Li", "2a", 0, 0, 0], ["Li", "2b", "1/3", "2/3", 0.0848], ["Fe", "6c", 0.1704, 0.8296, 0.7752], ["Sb", "2b", "1/3", "2/3", 0.5014], ["O", "2a", 0, 0, 0.187], ["O", "2b", "1/3", "2/3", 0.8831], ["O", "6c", 0.1681, 0.8319, 0.3939], ["O", "6c", 0.4813, 0.5187, 0.6412]], "relaxed_in": "r²SCAN+U (U = 2.5 eV on Fe)", "starting_structure": "a calculated one from the Materials Project"}, "ground_state": {"method": "r²SCAN+U", "program": "dft", "energy_above_hull_meV_per_atom": 16, "magnetic_order": "antiferromagnetic"}, "notes_on_the_results": {"notes": ["At Sb the calculation gives a contact hyperfine field of size 2.9 T.", "By Löwdin's projections, Sb's valence shell holds 1.02 s and 1.78 p electrons, of which the p orbital along the axis of Vzz holds 0.60 electrons, and the two across it 0.59 each on average. These counts move charge from anions to cations, so they compare only between sites with like neighbours, and to about 0.03 electron. In our tests an imbalance of under 0.2 electron followed the gradient poorly. In a few test crystals an s electron was worth about −19 mm/s of shift, and a p electron +1.", "The remaining notes are on the crystal's structure and ground state.", "In its magnetic order, a distortion shifts atoms by up to 0.01 Å, which is averaged out in the structure that is given."]}, "run_times": {"this_property": ["r²SCAN single point (56 atoms, 16 k-points, spin-polarised): 64 s on 4 vCPUs (Intel Xeon 6975P-C).", "r²SCAN single point (56 atoms, 72 k-points, spin-polarised): 71 s on 16 vCPUs (Intel Xeon).", "r²SCAN single point with electric field gradients (56 atoms, 72 k-points, spin-polarised): 1.8 min on 16 vCPUs (AMD EPYC).", "r²SCAN single point (56 atoms, 72 k-points, spin-polarised): 2.1 min on 16 vCPUs (AMD EPYC).", "Together these used 86 vCPU-minutes."]}}